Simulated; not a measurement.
{"formula": "Te", "space_group": "P3_121", "property": "surface energy and band edges", "of": {"face": "(1 0 -1 1)", "termination": "Te, with Te at 0.22 Å and Te at 0.44 Å beneath it as cut"}, "method": {"name": "r²SCAN+rVV10 on a slab, with HSE06 for the band edges that are marked so", "program": "dft", "known_error": "In our tests on ten faces, ionisation energies were on average 0.4 eV off in HSE06 and 0.8 in r²SCAN, and up to 1.1 and 1.7 too low (MgO), and seven faces' affinities 0.3 and 0.4 eV off on average, and up to 0.9 and 1.2; the surface energy is untested."}, "notes": ["The band edges given are the crystal's own.", "The surface stress is rough: in our test on one face of a metal, it went from 0.8 to 1.9 N/m with the mesh and the thickness.", "Layers, chains or molecules can stay where the learned potential left them, with forces under the limit, so the outer atoms' moves are unsure.", "The cut breaks 3.2 Te–Te (2.85 Å) bonds per nm², for the two new faces together.", "The slab is bare and stoichiometric. A learned potential (PET-OMat) chose its cut and starting positions, from which r²SCAN+rVV10 relaxed it, with its middle held. A reconstruction may have been missed.", "The remaining notes are on the crystal's structure and ground state.", "The ground state's two gaps alone don't show whether spin–orbit coupling has inverted the bands.", "With spin–orbit coupling a gap in r²SCAN+rVV10 is usually too narrow, unless the bands are inverted, so it needn't be nearer the real one than the gap without."], "caution": "Some of these results are doubtful; see the notes after them.", "structure": {"cell": {"a": 4.466, "c": 5.949}, "sites": [["Te", "3a", 0.2649, 0, "1/3"]], "relaxed_in": "r²SCAN+rVV10", "starting_structure": "a measured one from the Crystallography Open Database", "slab": {"atoms": 21, "thickness_A": 22.7, "surface_cell": {"a": 4.47, "b": 7.44, "gamma": 72.5}}}, "values": {"surface_energy_J_per_m2": 0.47, "ionisation_energy_eV": 5.02, "electron_affinity_eV": 4.7, "ionisation_energy_hse06_eV": 5.17, "electron_affinity_hse06_eV": 4.56, "work_function_eV": 4.8, "gap_at_face_eV": 0.0, "tensile_surface_stress_averaged_over_directions_N_per_m": 0.0, "outer_atoms_move_out_from_slab_middle_A": {"Te": -0.33}}, "measured": ["Measured on Te (P3121): electron affinity 4.6 eV.", "Measured on Te (hexagonal, P3121): electron affinity 4.44 eV.", "Measured on Te (P3121): electron affinity 4.44 eV (298 K).", "Measured on Te (P3121): ionisation energy 4.9 eV (photoemission threshold).", "Measured on Te (P3121): work function 4.8 eV (approximate value).", "Measured on Te (P3121): work function 4.72 eV.", "Measured on Te (P3121): work function 4.7 eV (polycrystal, preferred literature value)."], "ground_state": {"method": "r²SCAN+rVV10", "program": "dft", "energy_above_hull_meV_per_atom": 0, "magnetic_order": "none"}, "notes_on_the_results": {"notes": ["The face has states of its own at the Fermi level. Moments or a larger reconstruction could open a gap and lower the energy.", "HSE06 was run on a mesh that is coarse for a slab with no gap, so its band edges are less sure.", "The final run, on a finer mesh than the relaxation's, leaves forces of up to 0.10 eV/Å, so the moves are rough.", "The values leave out spin–orbit coupling, which takes the crystal's gap from 0.31 to 0.13 eV, and can move both band edges. If it inverts the bands, the real face may have states that cross the gap.", "The remaining notes are on the crystal's structure and ground state.", "Learned potentials relaxed some other structures of this formula and put them higher, and DFT didn't calculate them, so one may still be lower.", "In r²SCAN+rVV10, a gap as narrow as this crystal's is often half the real one, or less."]}, "run_times": {"this_property": ["The learned potential PET-OMat, first guess at the structure, which DFT may not use (3 atoms): 10 s on 4 vCPUs (AMD EPYC).", "The learned potential PET-OMat, screening and relaxations of candidate slabs, 3 runs (at most 128 atoms): from 44 s (1 face) to 2.3 min (12 faces) on 16 vCPUs, summing to 3.8 min.", "r²SCAN+rVV10 relaxation in a fixed cell, 6 runs (cell with vacuum): from 36 s (12 atoms, 20 k-points, 3 steps) to 7.0 min (21 atoms, 15 k-points, 7 steps) on 16 vCPUs, summing to 18 min.", "r²SCAN+rVV10 single point, 7 runs: from 11 s (3 atoms, 315 k-points) to 3.4 min (21 atoms, 9 k-points, cell with vacuum) on 4 vCPUs, summing to 7.8 min.", "r²SCAN+rVV10 single point, 6 runs (cell with vacuum): from 37 s (21 atoms, 28 k-points) to 2.8 min (30 atoms, 20 k-points) on 16 vCPUs, summing to 7.7 min.", "r²SCAN+rVV10 single point with band energies, 3 runs (cell with vacuum): from 63 s (21 atoms, 28 k-points, bands at 35 k-points) to 2.5 min (30 atoms, 20 k-points, bands at 29 k-points) on 16 vCPUs, summing to 5.5 min.", "r²SCAN+rVV10 single point with band energies, 2 runs (3 atoms, bands at 1 k-point): 12 s (240 k-points) and 13 s (144 k-points) on 4 vCPUs.", "HSE06 single point with band energies (3 atoms, 144 k-points, bands at 3 k-points): 17 s on 16 vCPUs (AMD EPYC).", "HSE06 single point, 3 runs (cell with vacuum): from 7.4 min (12 atoms, 12 k-points) to 12 min (15 atoms, 12 k-points) on 16 vCPUs (Intel Xeon), summing to 28 min.", "Together these used 17 vCPU-hours.", "These runs were for 3 cuts of its faces together."]}}